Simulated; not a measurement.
{"formula": "BaSr2CaSb2O", "space_group": "I4mm", "property": "Seebeck coefficient against doping and temperature", "of": {"carriers": "holes"}, "method": {"name": "Boltzmann equation at a constant relaxation time, on HSE06's bands with spin–orbit coupling, as our own script fitted them to its levels and r²SCAN's", "program": "The DFT code and BoltzTraP2 26.3.1", "known_error": "In our only tests with gaps over 1 eV in r²SCAN, on three oxides and TiCoSb, whose gaps reach 2.2 eV, it fell short of all 14 measured coefficients, typically by a third. Our checks add no k-points between the lines that a note describes, so a value can occasionally be off by several times what they show, above all where many bands cross near an edge, as in a supercell."}, "notes": ["Each mass is that of one parabolic band with as many holes and the same conductivity or Seebeck coefficient.", "While one sign of carrier conducts, the coefficient depends on how the relaxation time changes with energy, and not on its length. The second set of values has scattering in proportion to the density of states, which in doped crystals missed measurements by more, nearly always falling short, and sometimes had the wrong sign.", "The highest power factor is sought among the dopings of 10¹⁷ to 10²¹ per cm³ that give the coefficient the carriers' own sign, and leave the Fermi level within 0.5 eV of the gap.", "Doping only moves the Fermi level in the static crystal's bands, which is crude at 10²¹ per cm³. Phonon drag and polarons are left out, and whether the crystal can be so doped or so heated isn't calculated.", "The remaining notes are on the crystal's structure and ground state.", "The gap in r²SCAN+rVV10 is typically 20 to 30% too narrow, by our tests.", "With spin–orbit coupling a gap in r²SCAN+rVV10 is usually too narrow, so it needn't be nearer the real one than the gap without."], "caution": "Some of these results are doubtful; see the notes after them.", "structure": {"cell": {"a": 4.958, "c": 17.539}, "sites": [["Ba", "2a", 0, 0, 0], ["Sr", "4b", 0, 0.5, 0.182], ["Ca", "2a", 0, 0, 0.336], ["Sb", "2a", 0, 0, 0.5421], ["Sb", "2a", 0, 0, 0.8123], ["O", "2a", 0, 0, 0.2039]], "relaxed_in": "r²SCAN+rVV10", "starting_structure": "a calculated one from the Open Quantum Materials Database"}, "values": {"net_doping_per_cm3": [1e+18, 1e+19, 1e+20, 1e+21], "seebeck_coefficient_microvolt_per_K": {"300 K": [429, 236, 73, 23], "600 K": [515, 318, 138, 47], "900 K": [573, 376, 191, 74]}, "seebeck_coefficient_with_scattering_by_density_of_states_microvolt_per_K": {"300 K": [375, 188, 42, -14], "600 K": [463, 267, 86, -19], "900 K": [511, 315, 125, -13]}, "seebeck_coefficient_by_axis_microvolt_per_K": {"a": {"300 K": [430, 237, 73, 24], "600 K": [514, 318, 136, 47], "900 K": [572, 375, 189, 74]}, "c": {"300 K": [null, null, null, 19], "600 K": [null, null, null, 43], "900 K": [679, 486, 299, 71]}}, "conductivity_over_relaxation_time_1e18_per_ohm_m_s": {"300 K": [0.083, 0.81, 6.4, 28], "600 K": [0.066, 0.64, 5.5, 26], "900 K": [0.052, 0.51, 4.6, 24]}, "conductivity_over_relaxation_time_by_axis_1e18_per_ohm_m_s": {"a": {"300 K": [0.12, 1.2, 9.5, 40], "600 K": [0.098, 0.96, 8.1, 38], "900 K": [0.077, 0.76, 6.7, 35]}, "c": {"300 K": [null, null, null, 3.9], "600 K": [null, null, null, 3.3], "900 K": [0.002, 0.02, 0.22, 2.7]}}, "undoped_seebeck_coefficient_microvolt_per_K": {"600 K": -203, "900 K": -184}, "undoped_seebeck_coefficient_with_scattering_by_density_of_states_microvolt_per_K": {"600 K": -706, "900 K": -503}, "undoped_seebeck_coefficient_by_axis_microvolt_per_K": {"a": {"600 K": -152, "900 K": -153}, "c": {"600 K": -1068, "900 K": -691}}, "undoped_conductivity_over_relaxation_time_1e18_per_ohm_m_s": {"600 K": 1.8e-05, "900 K": 0.0019}, "undoped_conductivity_over_relaxation_time_by_axis_1e18_per_ohm_m_s": {"a": {"600 K": 2.5e-05, "900 K": 0.0026}, "c": {"600 K": 3e-06, "900 K": 0.00032}}, "undoped_carriers_of_each_sign_per_cm3": {"600 K": 110000000000000.0, "900 K": 1.4e+16}, "fermi_level_below_the_valence_band_top_eV": {"300 K": [-0.06, 0.0, 0.11, 0.39], "600 K": [-0.19, -0.07, 0.08, 0.37], "900 K": [-0.34, -0.16, 0.04, 0.34]}, "conductivity_mass_in_electron_masses": {"300 K": [0.34, 0.35, 0.44, 1.0], "600 K": [0.43, 0.44, 0.51, 1.1], "900 K": [0.54, 0.55, 0.62, 1.2]}, "seebeck_mass_in_electron_masses": {"300 K": [0.61, 0.61, 0.54, 0.78], "600 K": [0.59, 0.59, 0.58, 0.79], "900 K": [0.62, 0.62, 0.64, 0.85]}, "highest_power_factor_over_relaxation_time_1e10_W_per_m_K2_s": {"300 K": 5.3, "600 K": 11, "900 K": 17}, "doping_at_that_power_factor_per_cm3": {"300 K": 3e+19, "600 K": 7e+19, "900 K": 2e+20}, "seebeck_coefficient_at_that_power_factor_microvolt_per_K": {"300 K": 159, "600 K": 164, "900 K": 157}, "gap_of_these_bands_eV": 1.27}, "ground_state": {"method": "r²SCAN+rVV10", "program": "dft", "energy_above_hull_meV_per_atom": 80, "magnetic_order": "none"}, "notes_on_the_results": {"notes": ["The bands are r²SCAN's, corrected by a fit to HSE06's own levels at 47 k-points. Near the edges the fit misses a point that is left out of it by about 2 meV, on average.", "The bands have a gap of 1.27 eV, against a gap of 1.04 eV in r²SCAN with spin–orbit coupling.", "Within 0.3 eV of their top, the valence bands have maxima at the zone-boundary point k = (0, 0, 1) (one valley) and at Γ (one valley, 0.20 eV lower). Here k is in the reciprocal axes of the conventional cell. Valleys with a barrier of under 15 meV between them count as one. Where two bands cross, the interpolation can make the crossing look like a valley.", "The sums count the calculated bands' states within 1.2 eV of the band edges, with BoltzTraP2's limit on the Fermi function's argument (fd._FD_XMAX) set to 60. For the second set, our script finds the mean squared velocity at each energy in bins of 0.005 meV, on up to eight randomly shifted k-meshes.", "BoltzTraP2 interpolated the bands from 152 k-points that symmetry leaves distinct, and misses further points near the edges by about 1 meV. The crystal's lattice planes lie up to 8.8 Å apart, so each k-point near a band edge was put on a line of 12 across the zone, at right angles to those planes. As a check, the sums were repeated with lines of half as many, and with a Fourier series that is smoother from one line to the next, each time with other random shifts. That changes the given tables of Seebeck coefficients and conductivities by 4% or less, with a coefficient's size taken as at least 86 μV/K and at most 500. The values along an axis are null wherever it conducts under 2% as well as the best, since the fit's errors of a few meV can exceed the bands' own dispersion along it.", "The undoped values hang on the gap, and the coefficient above all on the assumption that electrons and holes have the same relaxation time. At 600 and 900 K they hold only for a perfect crystal, since a real one's defects can outnumber so few carriers. At 300 K so few carriers cross the gap that they aren't given.", "The values without an axis are for grains of all orientations side by side. It can conduct under 5% as well along c as it does at best, so the coefficient there is of little use, and a few carriers of the other sign can set it."]}, "run_times": {"this_property": ["r²SCAN single point, 2 runs (7 atoms): 9 s (75 k-points) and 12 s (243 k-points) on 4 vCPUs (AMD EPYC).", "r²SCAN single point with band energies, 6 runs (7 atoms, 75 k-points): from 7 s (bands at 6 k-points) to 14 s (bands at 50 k-points) on 4 vCPUs (AMD EPYC), summing to 57 s.", "r²SCAN+SOC single point with band energies, 3 runs (7 atoms, 75 k-points): from 9 s (bands at 30 k-points) to 30 s (bands at 39 k-points) on 16 vCPUs, summing to 48 s.", "r²SCAN+SOC single point with band energies, 2 runs (7 atoms, 75 k-points): 29 s (bands at 6 k-points) and 47 s (bands at 7 k-points) on 4 vCPUs (Intel Xeon).", "Gaussian-process model of a hybrid's correction to the bands, 3 runs: 2 to 4 s each on 4 vCPUs (Intel Xeon), summing to 8 s.", "HSE06+SOC single point with band energies, 2 runs (7 atoms, 25 k-points, light settings): 2.5 min (bands at 18 k-points) and 3.9 min (bands at 23 k-points) on 16 vCPUs (Intel Xeon).", "r²SCAN+SOC single point with band energies (7 atoms, 75 k-points, bands at 74 k-points): 40 s on 16 vCPUs (Intel Xeon).", "BoltzTraP2, band interpolation and Boltzmann transport, 3 runs (7 atoms, 18 bands): from 14 s (104 irreducible k-points) to 21 s (152 irreducible k-points) on 4 vCPUs (AMD EPYC), summing to 54 s.", "BoltzTraP2, band interpolation and search for valleys (7 atoms, 18 bands, 84 irreducible k-points): 4 s on 4 vCPUs (AMD EPYC).", "Together these used 2.4 vCPU-hours."]}}